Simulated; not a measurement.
{"material": "amorphous Co₇₄Si₁₆Ta₁₀", "nominal_atomic_percent": {"Co": 74.0, "Si": 16.0, "Ta": 10.0}, "how_its_cells_were_made": "The learned potential PET-OMat-S 1.0 cooled 4 melts of about 100 atoms (starting temperature 2000 to 2100 K) at 22 to 23 K/ps, with its pressure corrected to DFT's, to 45% of their starting temperature, and then to 300 K in a few ps. VASP, in r²SCAN at one k-point, with collinear spin from a ferromagnetic start, then relaxed each glass's atoms and volume at 0 K. So fast a quench leaves more disorder than a real glass has, and the composition may really crystallise or unmix.", "cell": "Number 3 of 4. One cell's values scatter about the glass's.", "atoms_in_the_cell": {"Co": 74, "Si": 16, "Ta": 10}, "structure": {"method": "A learned potential's quench, relaxed in r²SCAN by VASP.", "cubic_cell_side_angstrom": 10.505, "positions_angstrom": {"Co": [[9.93, 3.05, 2.12], [9.19, 2.53, 8.43], [5.49, 5.78, 5.35], [2.24, 3.08, 6.76], [5.64, 3.03, 1.61], [1.17, 4.7, 2.8], [9.72, 6.39, 6.15], [2.64, 9.34, 5.39], [0.06, 2.31, 6.29], [8.25, 5.88, 0.28], [0.07, 6.47, 4.01], [8.25, 2.09, 5.76], [4.85, 9.97, 4.44], [6.22, 7.79, 4.22], [6.84, 9.14, 6.08], [1.23, 4.73, 5.4], [7.81, 5.92, 4.42], [2.88, 5.99, 4.18], [3.29, 1.76, 2.05], [3.09, 7.8, 0.42], [5.81, 0.64, 2.13], [6.62, 8.96, 8.51], [6.53, 3.65, 5.38], [1.37, 9.12, 1.54], [7.74, 4.56, 2.34], [9.04, 6.16, 8.55], [7.45, 2.48, 3.21], [8.43, 4.42, 6.78], [0.69, 7.05, 7.92], [1.64, 3.01, 0.84], [5.71, 4.7, 3.39], [1.08, 9.23, 9.15], [3.29, 1.24, 5.63], [9.69, 9.85, 3.12], [5.98, 1.12, 6.01], [10.05, 1.72, 0.02], [5.2, 7.28, 7.27], [3.61, 10.05, 1.32], [5.97, 4.93, 7.56], [10.32, 4.25, 10.36], [6.0, 7.55, 0.35], [3.38, 8.35, 3.14], [5.45, 3.33, 9.36], [8.81, 8.16, 4.74], [5.7, 0.83, 8.67], [7.67, 9.3, 1.62], [4.09, 1.58, 10.42], [8.1, 0.14, 9.72], [5.65, 9.88, 0.01], [2.73, 3.9, 9.07], [6.16, 5.04, 0.55], [8.33, 8.15, 10.2], [1.15, 2.16, 8.81], [0.7, 0.96, 2.23], [9.94, 9.81, 0.5], [7.29, 6.9, 2.29], [9.58, 7.8, 2.11], [3.5, 1.72, 8.17], [3.77, 3.95, 5.03], [9.22, 10.37, 5.75], [2.17, 5.38, 0.7], [0.52, 8.98, 6.45], [7.42, 6.86, 6.56], [8.5, 0.99, 1.67], [9.77, 5.51, 1.96], [10.12, 0.34, 8.21], [8.12, 3.19, 0.47], [0.92, 8.59, 3.89], [2.77, 8.17, 7.58], [6.93, 2.65, 7.66], [4.5, 5.85, 9.57], [3.3, 10.06, 9.35], [0.88, 0.37, 4.89], [3.44, 4.07, 2.66]], "Si": [[4.75, 2.99, 6.84], [5.47, 8.87, 2.28], [2.32, 6.3, 9.18], [2.65, 0.07, 3.45], [6.58, 1.55, 0.19], [7.71, 0.4, 7.43], [1.67, 6.96, 2.27], [4.09, 7.66, 5.29], [4.52, 8.19, 9.19], [3.92, 3.94, 0.49], [6.79, 6.66, 8.91], [7.81, 4.32, 9.06], [9.61, 1.51, 3.95], [1.56, 7.1, 5.77], [1.75, 0.63, 0.19], [1.84, 0.22, 7.26]], "Ta": [[4.41, 6.32, 1.96], [1.68, 2.63, 3.98], [0.15, 7.12, 10.37], [4.93, 2.09, 3.91], [3.36, 5.49, 6.97], [0.37, 4.54, 7.84], [4.54, 9.85, 7.01], [9.44, 4.07, 4.48], [9.03, 8.56, 7.81], [7.32, 10.5, 4.01]]}}, "density": {"method": "The volume that VASP's r²SCAN gave after the learned potential's quench.", "known_error": "Against 31 measured amorphous metals it was 3% high on average, and its root-mean-square error in a change was 9%.", "g_per_cm3": 9.48}}